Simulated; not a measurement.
{"formula": "WO2(SeO3)", "space_group": "Cc", "property": "Bader charges", "method": {"name": "r²SCAN, with Bader's analysis of the density", "program": "our DFT code", "known_error": "In our tests on over 100 crystals, our DFT code's and VASP's mean charges of an element differed by 0.01 e in the median, and by about 0.3 e at most, in perchlorates, where our DFT code's match a calculation with all the electrons."}, "notes": ["Sites are numbered by element in the order of the structure's list, and are given only where an element's atoms differ by 0.05 e or more.", "A Bader charge is not an oxidation state: in a salt it's usually smaller, and in an alloy it also counts how the atoms share the space.", "Our own script averages the atoms' charges, and gives any maximum of the density on a bond between two like atoms of a non-metal or metalloid to those atoms.", "The values leave out spin–orbit coupling.", "The remaining notes are on the crystal's structure and ground state.", "The gap in r²SCAN is typically 20 to 30% too narrow, by our tests."], "values": {"mean_charges_e": {"W": 3.12, "Se": 2.2, "O": -1.06}, "charges_of_unlike_sites_e": {"O1": -1.12, "O2": -0.85, "O3": -1.14, "O4": -1.1, "O5": -1.11}, "mean_basin_volumes_Å3": {"W": 9.1, "Se": 13.7, "O": 15.0}}, "structure": {"cell": {"a": 8.623, "b": 6.612, "c": 7.29, "beta": 110}, "sites": [["W", "4a", 0, 0.0064, 0], ["Se", "4a", 0.0294, 0.4428, 0.2886], ["O", "4a", 0.0097, 0.2861, 0.087], ["O", "4a", 0.2076, 0.0254, 0.577], ["O", "4a", 0.229, 0.4341, 0.4119], ["O", "4a", 0.4479, 0.2241, 0.9196], ["O", "4a", 0.4664, 0.4268, 0.2411]], "relaxed_in": "r²SCAN", "starting_structure": "a calculated one from the Alexandria database"}, "ground_state": {"method": "r²SCAN", "program": "our DFT code", "energy_above_hull_meV_per_atom": 45, "magnetic_order": "none"}, "run_times": {"this_property": ["Our DFT code, r²SCAN single point with Bader charges (14 atoms, 196 k-points): 39 s on 4 vCPUs (AMD EPYC)."]}}